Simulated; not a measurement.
{"formula": "GaAl(PO4)2", "space_group": "C2", "property": "band gap under pressure", "method": {"name": "r²SCAN, from cells of slightly less and more volume with the shape and atoms relaxed, at 0 K", "program": "dft", "known_error": "In our tests of r²SCAN on nine mostly stiff crystals without moments, the gap's dE/d ln V was on average 1.0 eV from the measured one and its dE/dP 7 meV per GPa, though a soft crystal's error per GPa can be many times that."}, "notes": ["The remaining notes are on the crystal's structure and ground state.", "The gap in r²SCAN is typically 20 to 30% too narrow, by our tests."], "caution": "Some of these results are doubtful; see the notes after them.", "structure": {"cell": {"a": 7.044, "b": 7.028, "c": 6.911, "beta": 90.53}, "sites": [["Ga", "2a", 0, 0, 0], ["Al", "2b", 0, 0.6208, 0.5], ["P", "4c", 0.1871, 0.3086, 0.7498], ["O", "4c", 0.0551, 0.1387, 0.7855], ["O", "4c", 0.0682, 0.4833, 0.6981], ["O", "4c", 0.1836, 0.7655, 0.421], ["O", "4c", 0.1991, 0.8452, 0.0634]], "relaxed_in": "r²SCAN", "starting_structure": "a calculated one from the Materials Project"}, "values": {"gap_slope_with_pressure_meV_per_GPa": 59.4, "gap_slope_with_log_volume_eV": -0.91, "least_direct_gap_slope_with_log_volume_eV": -0.91, "hydrostatic_bulk_modulus_GPa": 15.3}, "measured": ["Measured on Al0.5Ga0.5PO4 (alloy, C2221): bulk modulus 19 GPa (synchrotron X-ray diffraction in a diamond anvil cell)."], "ground_state": {"method": "r²SCAN", "program": "dft", "energy_above_hull_meV_per_atom": 8, "band_gap_eV": 5.75, "magnetic_order": "none"}, "notes_on_the_results": {"notes": ["With 2% less and more volume (steps of 0.02 in ln V), and the shape and atoms relaxed, the pressure changes by +0.32 and −0.29 GPa, which is a bulk modulus of 15.3 GPa. Each 1% of volume changes a by 0.30%, b by 0.31% and c by 0.39%, and the angles too.", "The r²SCAN gap changes by +18 meV when squeezed and by −18 meV when stretched, so dE/d ln V is −0.91 eV and dE/dP is 59.4 meV per GPa.", "The gap stays direct, so the least direct gap has nearly the same slope.", "A slope of under 1 eV in the volume is within the method's error, so even its sign is unsure."]}, "run_times": {"this_property": ["r²SCAN relaxation in a fixed cell, 7 runs (12 atoms, 216 k-points): from 11 s (2 steps) to 34 s (5 steps) on 16 vCPUs (AMD EPYC), summing to 2.4 min.", "r²SCAN single point with band energies, 3 runs (12 atoms, 64 k-points): from 17 s (bands at 51 k-points) to 19 s (bands at 54 k-points) on 4 vCPUs (AMD EPYC), summing to 53 s.", "Together these used 41 vCPU-minutes."]}}